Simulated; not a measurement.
{"formula": "ScMnGe", "space_group": "Pnma", "property": "plasma frequency and Fermi velocity", "method": {"name": "r²SCAN", "program": "The DFT code and BoltzTraP2 26.3.1", "known_error": "In our tests on 28 metals, its plasma frequencies missed the measured ones by 13% in the median and were mostly too high, most of all in the magnets Fe and FeSn, at 1.7 and 2.6 times the measured."}, "notes": ["BoltzTraP2 interpolated the bands from 978 irreducible k-points. The sums over the Fermi surface are at 300 K, without spin–orbit coupling. The plasma frequency is Drude's, unscreened. All electrons are taken to have one mean free path λ, which isn't calculated. Correlations that make electrons heavier are left out.", "These are the figures of the magnetic order that is given, and can change much with that order.", "The remaining notes are on the crystal's structure and ground state.", "r²SCAN can give a metal moments that are too large, or that the real one lacks, and can choose the wrong order.", "r²SCAN's large moments on Mn made several metals' volumes over 5% too large in our tests."], "caution": "The crystal's structure or ground state is in some doubt; see the notes after the results.", "values": {"plasma_frequency_eV": 1.45, "rms_fermi_velocity_1e5_m_per_s": 1.46, "resistivity_times_mean_free_path_1e-16_ohm_m2": 36.9, "lowest_plasma_frequency_eV": 1.16, "highest_plasma_frequency_eV": 1.88, "resistivity_times_mean_free_path_along_best_axis_1e-16_ohm_m2": 23.0, "resistivity_times_mean_free_path_along_worst_axis_1e-16_ohm_m2": 58.1}, "structure": {"cell": {"a": 6.731, "b": 3.939, "c": 7.877}, "sites": [["Sc", "4c", 0.0336, 0.25, 0.1785], ["Mn", "4c", 0.1364, 0.25, 0.5593], ["Ge", "4c", 0.2584, 0.25, 0.872]], "relaxed_in": "r²SCAN", "starting_structure": "a calculated one from the Open Quantum Materials Database"}, "ground_state": {"method": "r²SCAN", "program": "dft", "energy_above_hull_meV_per_atom": 0, "magnetic_order": "antiferromagnetic"}, "notes_on_the_results": {"notes": ["The plasma frequency is 1.88 eV along b, 1.20 along c and 1.16 along a, with a root mean square of 1.45. On their own k-mesh, these sums have 0.66 states per eV and atom at the Fermi level.", "The resistivity times λ is 23.0 × 10⁻¹⁶ Ω m² along b, 48.8 along c and 58.1 along a, with a harmonic mean of 36.9.", "The remaining notes are on the crystal's structure and ground state.", "In its magnetic order, a distortion strains the crystal by up to 0.8% and shifts atoms by up to 0.03 Å, which is averaged out in the structure that is given."]}, "run_times": {"this_property": ["r²SCAN single point with band energies, 9 runs (24 atoms, 210 k-points, spin-polarised): from 97 s (bands at 55 k-points) to 6.1 min (bands at 320 k-points) on 16 vCPUs (Intel Xeon), summing to 30 min.", "BoltzTraP2, band interpolation and Boltzmann transport, 4 runs (24 atoms): from 3 s (22 bands, 55 irreducible k-points) to 7 s (24 bands, 978 irreducible k-points) on 4 vCPUs (AMD EPYC), summing to 20 s.", "Together these used 8.1 vCPU-hours."]}}